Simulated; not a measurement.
{"formula": "Cr2Fe3Ge2", "space_group": "R3m", "property": "magnetocrystalline anisotropy and orbital moments", "method": {"name": "r²SCAN with spin–orbit coupling, in the projected form, by second variation, summed by tetrahedra", "program": "dft", "known_error": "On 20 ferromagnetic metals in our tests, given their measured structures and orders, it had the measured easy direction for 16 and the anisotropy constant within a factor of two for 10, but another order can reverse its sign. r²SCAN has no unique form for spins that can tilt. On 60 random magnets with small cells, in the DFT code but with smearing, older PAW data and coarser k-meshes, the spin–orbit part in its multicollinear form, which we trust less, differed from the projected form's by a median of 21%, and had the other sign for 6. In the projected form, second variation came within 10% of self-consistent runs for 56 of the 58 of those that had both."}, "notes": ["These values belong to the calculated collinear order, which may well not be the real one, and another order would have others.", "The anisotropy is for 0 K, and includes the dipolar energy. We haven't tested the orbital moments against measurements.", "The remaining notes are on the crystal's structure and ground state.", "r²SCAN puts the magnetic metals Cr, Fe and Co too low in energy beside many of their compounds, so one that has been made can seem unstable, most of all where that element is among its competing phases.", "r²SCAN can give a metal moments that are too large, or that the real one lacks, and can choose the wrong order."], "caution": "Some of these results are doubtful; see the notes after them.", "values": {"anisotropy_constant_MJ_per_m3": -0.029, "anisotropy_energy_meV_per_magnetic_atom": -0.0034, "easy_plane_at_right_angles_to": "c", "direction_is_clear_of_the_k_point_error": false, "spin_magnetisation_T": 0.98, "orbital_moments_μB": {"spins along c": {"Cr1": -0.009, "Cr2": -0.013, "Fe1": 0.049, "Fe2": 0.062, "Fe3": 0.046}, "spins along a": {"Cr1": -0.009, "Cr2": -0.01, "Fe1": 0.051, "Fe2": 0.056, "Fe3": 0.048}}}, "structure": {"cell": {"a": 4.092, "c": 19.329}, "sites": [["Cr", "3a", 0, 0, 0], ["Cr", "3a", 0, 0, 0.4382], ["Fe", "3a", 0, 0, 0.1406], ["Fe", "3a", 0, 0, 0.5716], ["Fe", "3a", 0, 0, 0.8602], ["Ge", "3a", 0, 0, 0.2665], ["Ge", "3a", 0, 0, 0.7252]], "relaxed_in": "r²SCAN", "starting_structure": "a calculated one from the Open Quantum Materials Database"}, "ground_state": {"method": "r²SCAN", "program": "dft", "energy_above_hull_meV_per_atom": 83, "magnetic_order": "ferrimagnetic", "kind_of_order_is_decided_in_this_method": false}, "notes_on_the_results": {"notes": ["In the calculated order, spins are opposed in all of the Cr2–Fe1 pairs at 2.46 Å and in none of the Fe2–Fe3 pairs at 2.52 Å. An element's sites are numbered as they come in the structure. The real crystal's pattern can be another.", "Spin–orbit coupling is added to the collinear state by second variation. In r²SCAN the spin moments within atomic spheres are Cr1 3.08, Cr2 −2.77, Fe1 2.65, Fe2 2.60, Fe3 2.71, Ge1 −0.09 μB. The magnetic atoms are taken to be those of Cr1, Cr2, Fe1, Fe2 and Fe3.", "The spins come out lying in the plane at right angles to c. Along c they cost 0.0034 meV per magnetic atom more, so K = −0.029 MJ/m³, to within about 0.045 from the k-points and how they are summed. K is too near its error, so which direction is easier isn't settled.", "In meV per magnetic atom, the energy along a less that along c is made of +0.0157 from spin–orbit coupling in second variation with smearing, −0.0104 from removing the smearing and −0.0087 from the dipolar fields between the atoms (without a sample's shape). Half the change in each element's spin–orbit energy is Cr −0.0135, Fe +0.0403, Ge −0.0118. That splits what two elements cause together equally between them, and would add up to the first part if second order were exact. The shares leave out what removing the smearing adds, so they are at best a rough guide to which element causes the anisotropy.", "Orbital moments are means over a site's atoms, projected on orthogonalised (Löwdin) atomic orbitals, in second variation, and positive where parallel to the atom's spin.", "The anisotropy field 2|K|/M would be 0.075 T, but no field, magnetic hardness or energy product is given as a value, since K's sign isn't settled.", "The dipolar part is summed over the spin density of the run without spin–orbit coupling. It leaves out each atom's field on itself, taking an atom to be all the points that lie nearest to it. With touching spheres as the atoms, it would be −0.0075 meV per magnetic atom, in place of −0.0087.", "In its projected form, r²SCAN sees the spin density only along the direction that is being tested, so a tilt of the spins away from that direction has no exchange field.", "The finest k-mesh has 4,000 points. The directions' energies are summed on it by tetrahedra, which have no smearing but converge more slowly with the k-mesh. The density, the spin and orbital moments and the elements' shares have a Gaussian smearing of 0.1 eV. The PAW data and the cutoff, of 561 eV, are the defaults of the DFT code.", "The remaining notes are on the crystal's structure and ground state.", "The crystal's relaxation moved far from the starting structure.", "The magnetic order is undecided, since the lowest states are too close to rank with confidence."]}, "run_times": {"this_property": ["r²SCAN single point (7 atoms, 500 k-points, spin-polarised): 29 s on 4 vCPUs (Intel Xeon).", "NumPy and SciPy, dipolar sum over the spin density: 5 s on 4 vCPUs (Intel Xeon).", "r²SCAN single point with force-theorem magnetic anisotropy, continued from the converged state (7 atoms, 500 k-points, 4,000-point k-mesh for the non-self-consistent bands, spin-polarised): 4.6 min on 4 vCPUs (Intel Xeon).", "Together these used 21 vCPU-minutes."]}}